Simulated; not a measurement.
{"formula": "Cr2FeGeN", "space_group": "Pmm2", "property": "relaxed structure and formation energy", "method": {"name": "r²SCAN", "program": "dft", "known_error": "On magnetic metals in our tests, it missed measured formation enthalpies by 0.08 eV per atom and volumes by 2% on average. Its competing phases and elements may have used any of our builds. Put on one zero, their energies agreed within 0.13 meV per atom in nine of ten, but about one magnetic run in fifty ended in another state."}, "notes": ["A learned potential took the relaxation's first steps, and DFT finished it. No distortion of lower symmetry was looked for, except any that an order of spins or orbitals brings, so the crystal may be unstable against one.", "The hull is built from a list of measured and predicted phases of these elements, in the same method. Most of those were relaxed by a learned potential and then loosely by DFT, which in a few left the potential's cell as it was.", "In our tests the cohesive energies of 22 transition metals missed by 0.4 eV per atom on average, and a compound carries its elements' errors in proportion.", "The states at the Fermi level are averaged over about 0.1 eV.", "A label such as Cr1 counts that element's sites, in the structure's order.", "Our list of phases has no other structure of this formula, so none was compared.", "r²SCAN can give a metal moments that are too large, or that the real one lacks, and can choose the wrong order.", "r²SCAN's large moments on Cr made several metals' volumes over 5% too large in our tests."], "values": {"formation_energy_eV_per_atom": -0.189, "energy_above_hull_meV_per_atom": 180, "cohesive_energy_eV_per_atom": 4.25, "band_gap_eV": 0.0, "states_at_fermi_level_per_eV_per_atom": 0.51, "unenhanced_sommerfeld_coefficient_mJ_per_K2_per_mol_of_atoms": 1.21, "density_g_per_cm3": 6.68, "volume_Å3_per_atom": 12.25, "magnetic_order": "antiferromagnetic", "kind_of_order_is_decided_in_this_method": true, "net_moment_μB_per_formula_unit": 0.0, "dimensions_of_bonding": 3, "is_polar": true, "nearest_neighbours_Å": {"Fe–N": 1.91, "Cr–N": 1.97, "Cr–Ge": 2.65}, "neighbours": {"Cr1": "2 N at 1.97 and 2.00 Å (180° apart), 4 Fe (2 at 2.64 and 2 at 2.87 Å), 4 Cr (2 at 2.72 and 2 at 2.95 Å) and 4 Ge at 2.78 Å", "Cr2": "2 N at 2.03 Å (170° apart), 4 Ge (2 at 2.65 and 2 at 2.86 Å), 4 Cr (2 at 2.72 and 2 at 2.95 Å) and 4 Fe at 2.80 Å", "Fe": "2 N at 1.91 Å (171° apart), 8 Cr (2 at 2.64, 4 at 2.80 and 2 at 2.87 Å) and 4 Ge (2 at 2.70 and 2 at 2.97 Å)", "Ge": "8 Cr (2 at 2.65, 4 at 2.78 and 2 at 2.86 Å) and 4 Fe (2 at 2.70 and 2 at 2.97 Å)", "N": "2 Fe at 1.91 Å and 4 Cr (1 at 1.97, 1 at 2.00 and 2 at 2.03 Å) [NFe₂Cr₄ octahedron, angles 85 to 95°]"}, "shortest_distances_of_other_pairs_Å": {"Fe–Fe": 3.81, "Ge–Ge": 3.81}, "lowest_mixture_of_other_formulas": [{"formula": "CrN", "space_group": "Fm-3m", "share_of_atoms": 0.4, "formation_energy_eV_per_atom": -0.862, "structure_is_from": "the Materials Project"}, {"formula": "Cr5Ge3", "space_group": "I4/mcm", "share_of_atoms": 0.32, "formation_energy_eV_per_atom": -0.012, "structure_is_from": "the Materials Project"}, {"formula": "Fe3Ge", "space_group": "Pm-3m", "share_of_atoms": 0.267, "formation_energy_eV_per_atom": -0.075, "structure_is_from": "the Materials Project"}, {"formula": "Ge", "share_of_atoms": 0.013}], "energy_above_that_mixture_meV_per_atom": 180}, "structure": {"cell": {"a": 3.814, "b": 4.045, "c": 3.971}, "sites": [["Cr", "1a", 0, 0, 0], ["Cr", "1b", 0, 0.5, 0.4582], ["Fe", "1c", 0.5, 0, 0.5417], ["Ge", "1d", 0.5, 0.5, 0.9933], ["N", "1a", 0, 0, 0.5042]], "relaxed_in": "r²SCAN", "before_relaxation": {"source": "a calculated one from the Alexandria database", "space_group": "P4/mmm", "cell": {"a": 3.831, "c": 3.761}, "sites": [["Cr", "2e", 0, 0.5, 0.5], ["Fe", "1a", 0, 0, 0], ["Ge", "1c", 0.5, 0.5, 0], ["N", "1b", 0, 0, 0.5]]}}, "notes_on_the_results": {"notes": ["The crystal's relaxation began in space group P4/mmm with 5 atoms in the primitive cell, and didn't keep that symmetry.", "The formation energy is relative to antiferromagnetic bcc Cr, ferromagnetic bcc Fe, diamond Ge and N₂ molecules."]}, "run_times": {"relaxation_and_ground_state": ["The learned potential PET-OMat, first guess at the structure, which DFT may not use (5 atoms): 8 s on 4 vCPUs (AMD EPYC).", "r²SCAN single point, 27 runs: from 9 s (5 atoms, 768 k-points, light settings) to 46 s (10 atoms, 384 k-points, spin-polarised, light settings) on 4 vCPUs (Intel Xeon), summing to 8.9 min.", "r²SCAN single point, 5 runs (10 atoms, spin-polarised): from 5 s (7×7×7 k-mesh, light settings) to 39 s (1,000 k-points) on 16 vCPUs, summing to 77 s.", "r²SCAN relaxation, 2 runs (5 atoms, spin-polarised, 7 steps): 25 s (588 k-points) and 37 s (686 k-points) on 4 vCPUs (Intel Xeon).", "r²SCAN relaxation, 5 runs (spin-polarised): from 10 s (5 atoms, 686 k-points, 10 steps) to 35 s (10 atoms, 1,000 k-points, 6 steps) on 16 vCPUs, summing to 97 s.", "r²SCAN single point (5 atoms, 686 k-points, spin-polarised, light settings): 45 s on 4 vCPUs (Intel Xeon).", "r²SCAN single point with band energies (10 atoms, 1,000 k-points, bands at 324 k-points, spin-polarised): 71 s on 16 vCPUs (Intel Xeon).", "Together these used 1.8 vCPU-hours."]}}